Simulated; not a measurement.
{"material": "amorphous SiO₂/largely crystalline HfO₂ with an oxide layer of 50% In and 50% Zr", "family": "dipole layers between amorphous silica and largely crystalline hafnia", "design": {"dopant": "Zr", "codopant": "In", "share": 50}, "added_cations_1e14_per_cm2": {"In": 3.63, "Zr": 3.63}, "method": "Learned potentials made this structure. NEP89 quenched the two films, and PET-MAD relaxed them, and then, with every mass set to 25 u, melted the middle of the stack at 5000 K, held it at 3200 K for 4.5 ps, cooled it to 1400 K in 9 ps and then to 100 K, and relaxed it. r²SCAN at 500 eV (PAW, Γ point, dipole correction) then relaxed it for up to 12 steps, towards 0.12 eV/Å. Atoms tagged 0 stayed where the potentials put them, and those tagged 2 moved as one body. The undoped stacks' and crystalline oxides' values were calculated beforehand in the DFT code, with the same PAW files. A threshold shift is the vacuum step of a blank, which is the same stack with a layer of HfO₂, less this stack's.", "check_against_measurements": "This method missed its check: for six elements, differences between mean shifts were 0.32 V off, where 0.25 was allowed and predicting no change gives 0.44. That supports a large change's direction, and not its size. The other quantities are unchecked. No measured shift was compared for In. No measured shift was compared for Zr.", "limits": "There is no silicon channel, gate metal or fixed charge, and the layer was put at the interface by hand. The potentials have no explicit long-range electrostatics. PET-MAD's energies favour large dipoles more than r²SCAN's do, so it probably exaggerates differences between layers. The slab's free faces can set its gap. The melt's height is fixed by an assumed volume for each oxide, which the added thickness mostly repeats.", "note": "This is one small glass. Its step scatters from glass to glass by 0.6 to 1.2 V, depending on the layer, so only the mean of many is a prediction. A state's shares are as the DFT code divides it among the atoms, and another division would give other shares.", "zero_of_the_shifts": "The blank only adds HfO₂ to HfO₂, which should shift nothing, yet its vacuum step lies 0.26 ± 0.05 V from that of the stack with no layer, for an unknown cause. So the zero of these shifts is unsure by about that much, and those from the blank were mostly more negative than the measured ones. This layer's mean shift is negative from the blank and positive from the stack with no layer, so the calculation doesn't show which way it moves a threshold.", "threshold_shift_of_all_cells_V": {"mean": -0.121, "standard_error": 0.066, "cells": 128, "mean_from_the_stack_with_no_layer": 0.144}, "r2SCAN": {"vacuum_step_hafnia_less_silica_eV": 0.035, "slab_gap_eV": 3.278, "highest_filled_state_shares": {"O": 0.95, "Si": 0.0, "Hf": 0.05, "In": 0.0, "Zr": 0.0}, "lowest_empty_state_shares": {"O": 0.56, "Si": 0.15, "Hf": 0.04, "In": 0.21, "Zr": 0.05}, "threshold_shift_V": -1.051, "largest_force_left_eV_per_angstrom": 0.088, "dopants": {"In": {"effective_coordination_number": 4.54, "oxygen_bond_angstrom": 2.121, "share_of_its_oxygens_on_Si": 0.31, "share_of_its_oxygens_on_Hf": 0.62}, "Zr": {"effective_coordination_number": 4.88, "oxygen_bond_angstrom": 2.051, "share_of_its_oxygens_on_Si": 0.57, "share_of_its_oxygens_on_Hf": 0.38}}, "Si_O_Si_bridges": 40, "oxygens_on_one_Si": 15, "O_O_bonds": 0}, "structure_from_the_learned_potentials": {"cell_angstrom": [10.5, 10.5, 29.0], "elements": "O Si O O O Si Si Si Si O O Si O O O O Si O O O O O O Si O Si O O O O O Si O O O O Si O O Si O O Si O Si Si O O O Si Si Si Si O Si Si O Si O O O Si Si O O O O O O O O O O Hf O O O Hf Hf Hf O O O Hf O O O O Hf Hf Hf Hf O Hf Hf O O O O O Hf Hf O O O Hf Hf Hf O O O O O O O Hf O O O O O O O Hf O O Hf Hf Hf O O Hf O O O O Hf O O O O O O Hf In Zr O Zr O In O O O O O O O O Zr O O In Zr In O O", "tags": "1001110111111100000110001101011101111010101110000101000111010000011100012222111221212111111121221122212122212222111211122112121221112211221122121111111111111111111111", "positions_angstrom": [[2.264, 9.127, 12.198], [4.524, 10.298, 5.831], [1.972, 4.996, 6.377], [3.225, 10.334, 9.854], [1.203, 3.761, 9.931], [4.872, 0.067, 13.477], [3.104, 3.962, 6.947], [5.956, 6.005, 11.73], [5.752, 8.971, 11.087], [1.105, 8.863, 9.883], [8.215, 4.809, 15.053], [2.444, 1.327, 14.758], [4.875, 10.016, 11.939], [7.471, 3.078, 10.384], [4.598, 0.019, 7.469], [3.506, 0.895, 5.167], [0.924, 6.164, 6.842], [7.426, 4.479, 6.224], [9.435, 8.549, 8.541], [0.626, 7.044, 13.096], [6.734, 6.025, 13.185], [1.912, 10.171, 6.772], [0.801, 6.593, 8.411], [9.848, 1.529, 6.175], [5.314, 1.591, 13.41], [7.932, 4.942, 13.474], [3.828, 8.836, 5.606], [7.519, 1.063, 11.971], [4.62, 3.964, 6.28], [5.768, 9.482, 14.258], [2.405, 3.879, 12.457], [0.04, 7.766, 9.438], [3.237, 8.404, 8.125], [7.323, 3.506, 13.005], [4.759, 4.93, 11.893], [2.67, 5.874, 10.758], [1.971, 9.891, 10.801], [7.57, 10.186, 7.424], [9.578, 2.681, 12.007], [2.565, 8.672, 6.651], [9.655, 10.162, 12.328], [9.697, 3.078, 6.582], [7.977, 2.582, 11.821], [5.34, 7.468, 11.546], [3.194, 5.255, 12.25], [2.15, 1.126, 6.05], [9.974, 0.565, 7.488], [9.91, 5.659, 6.458], [6.497, 2.114, 6.811], [2.256, 4.862, 9.602], [7.138, 0.727, 6.24], [8.404, 10.338, 11.356], [8.919, 4.444, 6.93], [8.658, 4.427, 8.548], [4.135, 9.626, 8.754], [7.312, 4.386, 9.476], [5.459, 9.102, 9.504], [9.695, 6.931, 12.39], [6.092, 4.233, 8.426], [1.264, 1.643, 13.647], [2.488, 2.455, 6.946], [8.942, 10.105, 8.306], [6.124, 3.7, 6.883], [1.508, 7.546, 6.168], [8.492, 1.073, 5.396], [6.953, 5.609, 10.502], [8.792, 0.199, 9.808], [9.866, 7.092, 10.748], [3.309, 4.565, 8.412], [6.03, 0.002, 5.295], [0.724, 1.404, 5.318], [1.302, 0.848, 10.974], [3.71, 2.656, 22.015], [5.461, 3.773, 22.296], [0.214, 5.183, 21.814], [5.454, 5.144, 23.765], [1.873, 6.086, 18.935], [7.474, 0.277, 19.772], [3.404, 5.069, 19.565], [7.213, 1.19, 23.405], [7.211, 10.434, 21.824], [7.13, 6.716, 18.695], [1.96, 10.394, 23.777], [5.475, 2.55, 18.366], [7.208, 7.907, 22.006], [6.415, 4.335, 17.845], [6.907, 9.892, 17.935], [0.6, 9.25, 14.876], [7.137, 5.782, 16.64], [2.473, 7.705, 18.017], [0.085, 2.756, 19.805], [9.886, 3.936, 16.272], [3.699, 5.184, 21.814], [7.906, 0.936, 16.781], [8.964, 3.772, 22.299], [8.957, 5.147, 23.766], [1.94, 3.672, 20.186], [5.479, 4.039, 20.097], [8.966, 10.394, 23.776], [5.461, 10.395, 23.779], [5.458, 9.025, 22.306], [7.322, 4.934, 19.573], [3.708, 10.432, 21.822], [5.258, 4.911, 15.442], [0.213, 2.657, 22.016], [3.704, 6.435, 23.4], [1.961, 3.774, 22.302], [0.147, 10.064, 19.534], [0.212, 10.435, 21.818], [0.207, 7.909, 22.009], [5.464, 2.337, 23.825], [1.953, 7.587, 23.829], [1.415, 1.206, 19.17], [8.963, 3.956, 20.183], [9.357, 1.217, 20.081], [3.712, 1.188, 23.405], [0.186, 3.003, 17.846], [9.2, 2.089, 15.554], [8.834, 4.983, 17.557], [1.964, 2.337, 23.833], [5.459, 7.585, 23.827], [8.612, 7.802, 13.205], [3.359, 0.049, 14.224], [7.206, 6.438, 23.395], [3.911, 9.19, 18.04], [7.204, 5.183, 21.81], [3.827, 10.447, 19.657], [8.959, 9.025, 22.302], [0.213, 1.186, 23.406], [9.494, 0.018, 17.744], [2.086, 9.265, 20.131], [5.742, 8.198, 18.272], [7.215, 2.658, 22.012], [8.954, 7.587, 23.826], [6.072, 7.519, 16.291], [7.502, 1.945, 18.509], [1.957, 9.025, 22.303], [3.706, 7.908, 22.015], [5.538, 1.199, 19.915], [8.564, 7.32, 16.023], [1.958, 5.145, 23.776], [8.962, 2.338, 23.832], [8.876, 9.224, 20.187], [0.207, 6.439, 23.399], [5.384, 2.968, 14.832], [1.984, 8.145, 13.924], [7.344, 9.11, 11.293], [1.016, 2.591, 11.719], [4.323, 6.712, 18.711], [9.884, 8.782, 16.565], [3.616, 3.918, 17.87], [5.48, 9.158, 20.135], [3.311, 2.616, 15.276], [3.787, 1.373, 18.157], [3.108, 6.231, 13.539], [6.106, 1.896, 16.432], [8.356, 9.998, 15.248], [2.51, 7.245, 16.019], [7.334, 8.328, 14.673], [1.297, 4.332, 15.923], [0.673, 8.583, 18.107], [3.169, 5.247, 15.631], [2.175, 2.39, 17.457], [10.014, 0.491, 14.194], [9.217, 5.36, 12.601], [1.615, 0.996, 16.109]]}, "structure_after_r2SCAN": {"cell_angstrom": [10.5, 10.5, 29.0], "elements": "O Si O O O Si Si Si Si O O Si O O O O Si O O O O O O Si O Si O O O O O Si O O O O Si O O Si O O Si O Si Si O O O Si Si Si Si O Si Si O Si O O O Si Si O O O O O O O O O O Hf O O O Hf Hf Hf O O O Hf O O O O Hf Hf Hf Hf O Hf Hf O O O O O Hf Hf O O O Hf Hf Hf O O O O O O O Hf O O O O O O O Hf O O Hf Hf Hf O O Hf O O O O Hf O O O O O O Hf In Zr O Zr O In O O O O O O O O Zr O O In Zr In O O", "tags": "1001110111111100000110001101011101111010101110000101000111010000011100012222111221212111111121221122212122212222111211122112121221112211221122121111111111111111111111", "positions_angstrom": [[2.29, 9.174, 12.114], [4.524, 10.298, 5.831], [1.972, 4.996, 6.377], [3.26, 10.385, 9.827], [1.165, 3.872, 9.894], [5.017, 0.093, 13.325], [3.104, 3.962, 6.947], [6.065, 5.976, 11.694], [5.835, 8.92, 11.003], [1.13, 8.933, 9.784], [8.444, 4.743, 14.906], [2.632, 1.265, 14.605], [4.962, 9.98, 11.821], [7.47, 2.999, 10.34], [4.598, 0.019, 7.469], [3.506, 0.895, 5.167], [0.924, 6.164, 6.842], [7.426, 4.479, 6.224], [9.435, 8.549, 8.541], [0.815, 6.947, 13.02], [6.901, 5.995, 13.11], [1.912, 10.171, 6.772], [0.801, 6.593, 8.411], [9.848, 1.529, 6.175], [5.297, 1.651, 13.179], [8.099, 4.898, 13.354], [3.828, 8.836, 5.606], [7.609, 0.997, 11.994], [4.62, 3.964, 6.28], [6.02, 9.604, 14.093], [2.504, 3.906, 12.345], [0.084, 7.8, 9.406], [3.237, 8.404, 8.125], [7.408, 3.484, 12.924], [4.874, 4.895, 11.802], [2.765, 5.93, 10.707], [1.976, 9.946, 10.743], [7.57, 10.186, 7.424], [9.636, 2.631, 11.928], [2.565, 8.672, 6.651], [9.79, 10.099, 12.185], [9.697, 3.078, 6.582], [8.037, 2.515, 11.765], [5.441, 7.433, 11.51], [3.32, 5.267, 12.173], [2.15, 1.126, 6.05], [9.974, 0.565, 7.488], [9.91, 5.659, 6.458], [6.497, 2.114, 6.811], [2.257, 4.937, 9.58], [7.138, 0.727, 6.24], [8.482, 10.298, 11.313], [8.919, 4.444, 6.93], [8.658, 4.427, 8.548], [4.135, 9.626, 8.754], [7.325, 4.336, 9.467], [5.47, 9.038, 9.436], [9.882, 6.864, 12.324], [6.092, 4.233, 8.426], [1.475, 1.6, 13.481], [2.488, 2.455, 6.946], [8.942, 10.105, 8.306], [6.124, 3.7, 6.883], [1.508, 7.546, 6.168], [8.492, 1.073, 5.396], [7.064, 5.581, 10.472], [8.794, 0.239, 9.774], [10.002, 7.058, 10.696], [3.309, 4.565, 8.412], [6.03, 0.002, 5.295], [0.724, 1.404, 5.318], [1.309, 0.915, 10.837], [4.086, 2.488, 21.714], [5.837, 3.604, 21.995], [0.59, 5.014, 21.513], [5.83, 4.975, 23.464], [2.179, 6.113, 18.94], [7.854, 0.146, 19.493], [3.723, 5.013, 19.31], [7.589, 1.021, 23.104], [7.587, 10.265, 21.522], [7.356, 6.633, 18.409], [2.336, 10.225, 23.476], [5.864, 2.461, 18.164], [7.584, 7.738, 21.705], [6.696, 4.232, 17.567], [7.214, 9.808, 17.645], [0.783, 9.195, 14.734], [7.31, 5.731, 16.404], [2.738, 7.719, 17.963], [0.437, 2.631, 19.542], [10.145, 3.929, 16.086], [4.075, 5.015, 21.513], [8.187, 0.894, 16.517], [9.34, 3.603, 21.998], [9.333, 4.978, 23.465], [2.335, 3.515, 19.86], [5.837, 3.907, 19.798], [9.342, 10.226, 23.474], [5.837, 10.226, 23.478], [5.834, 8.856, 22.005], [7.734, 4.838, 19.242], [4.084, 10.264, 21.521], [5.474, 4.9, 15.25], [0.589, 2.488, 21.715], [4.08, 6.266, 23.098], [2.337, 3.606, 22.001], [0.469, 9.957, 19.271], [0.588, 10.266, 21.517], [0.583, 7.74, 21.708], [5.84, 2.168, 23.524], [2.329, 7.419, 23.528], [1.737, 1.072, 18.909], [9.333, 3.813, 19.896], [9.696, 1.095, 19.839], [4.088, 1.019, 23.104], [0.542, 2.986, 17.598], [9.472, 2.065, 15.338], [9.056, 4.931, 17.414], [2.34, 2.168, 23.532], [5.835, 7.416, 23.526], [8.785, 7.754, 13.065], [3.537, -0.026, 14.108], [7.582, 6.269, 23.094], [4.225, 9.183, 17.779], [7.58, 5.014, 21.509], [4.193, 10.392, 19.401], [9.335, 8.856, 22.001], [0.589, 1.017, 23.105], [9.757, -0.034, 17.522], [2.461, 9.095, 19.791], [6.013, 8.147, 17.996], [7.591, 2.489, 21.711], [9.33, 7.418, 23.525], [6.247, 7.465, 16.004], [7.842, 1.872, 18.263], [2.333, 8.856, 22.002], [4.082, 7.739, 21.714], [5.919, 1.058, 19.668], [8.729, 7.264, 15.811], [2.334, 4.976, 23.475], [9.338, 2.169, 23.531], [9.216, 9.076, 19.886], [0.583, 6.27, 23.098], [5.555, 2.958, 14.661], [2.173, 8.103, 13.846], [7.426, 9.067, 11.198], [1.082, 2.642, 11.64], [4.604, 6.643, 18.394], [10.06, 8.683, 16.387], [3.773, 4.001, 17.5], [5.818, 9.029, 19.855], [3.493, 2.543, 15.161], [4.123, 1.396, 17.985], [3.322, 6.256, 13.441], [6.386, 1.831, 16.173], [8.586, 9.947, 15.036], [2.726, 7.28, 15.91], [7.489, 8.316, 14.496], [1.431, 4.474, 15.569], [0.883, 8.467, 17.882], [3.395, 5.282, 15.598], [2.502, 2.325, 17.255], [10.244, 0.43, 14.028], [9.378, 5.291, 12.467], [1.818, 0.923, 15.953]]}, "run_times": ["melt and quench of 2 cells with the learned potential PET-MAD, 64 runs (166 atoms): 2,356 to 4,833 s each on 4 vCPUs (AMD EPYC, Intel Xeon).", "r²SCAN relaxation, 128 runs (166 atoms): 92 to 1,070 s each on 16 vCPUs (AMD EPYC, Intel Xeon).", "HSE06 single point, 4 runs (166 atoms): 469 to 972 s each on 16 vCPUs (AMD EPYC, Intel Xeon)."]}